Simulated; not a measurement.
{"subject": "Diffusion of one Pb adatom on Al(100)", "series": ["Adatoms on Al(100), in which the adatom changes", "Pb adatoms on metals' fcc (100) faces, in which the substrate's metal changes"], "substrate": "The cell has Al₈₀ and one adatom, in 11.28 × 11.28 Å at 90°, and is 23.5 Å high. It was cut from the fcc crystal (a = 3.990 Å in r²SCAN+rVV10), with close-packed rows along x, and its lowest 32 atoms are held. The clean slab was relaxed in each semilocal method, also from one random shake, which found nothing lower by over 0.02 eV. No other reconstruction was tried, whatever the real face does.", "method": {"r²SCAN+rVV10": "Plane-wave PAW in the DFT code, with a cutoff of 450 eV (the middle of a smooth one), 3 × 3 k-points centred on Γ, Gaussian smearing of 0.15 eV extrapolated to zero, and a dipole correction. Sites and saddles were run without spin, unless a test of each found a lower magnetic state. Each site and saddle is converged to 0.03 eV/Å on DFT's own forces, and each saddle's DFT curvature along its path is negative or nearly zero, unless a doubt says otherwise. Forces had an SCF tolerance of 1e-6 eV an atom, which is looser than the default. Each energy had the default, and the program's search for lower electronic states.", "PBEsol": "Converged in the same way at its own lattice constant (+0.6%), with a cutoff of 420 eV. Its points began at r²SCAN+rVV10's, and it had no search of its own for other sites or paths.", "RPBE": "Converged in the same way at its own lattice constant (+1.9%), with a cutoff of 420 eV. Its points began at r²SCAN+rVV10's, and it had no search of its own for other sites or paths.", "search": "The learned potential PET-MAD-S v1.6.0, corrected to this case's 6 r²SCAN+rVV10 points, proposed the structures. From 4 unlike places it found 1 site and traced 1 path between sites, and 2 exchanges with one surface atom, of which DFT followed the lowest if it came within about 0.6 eV of the hops. Every energy here is DFT's, but which sites a saddle joins, and the stability of each point in other directions, rest on that corrected potential. An exchange that DFT didn't follow can still end far below the adatom's lowest site.", "left_out": "The energies have no zero-point or thermal part, and no spin–orbit coupling. The cell is neutral, and the surface has no defects but those named."}, "known_errors": ["Against 87 measured barriers on flat faces, mostly of metals, r²SCAN+rVV10's median error is 26% (0.08 eV), more often too high than too low, which misses our mark of 20%. Between cases that share an adatom or a substrate and differ by over 0.1 eV, it has the right order in 169 of 186 pairs, with a mean error of 47% of the mean difference. The measurements have errors too, and those of different laboratories sometimes differ severalfold. On the 67 that all three have, the median errors are 25% in r²SCAN+rVV10, 26% in PBEsol and 19% in RPBE.", "Against 26 measured adsorption energies of metal atoms, nearly all on metals, r²SCAN+rVV10's median error is 26% (0.53 eV; always guessing the measured median gives 15%), and it binds too strongly in 21. That misses our mark of 10%.", "A harder search from other starts, begun on another potential, was made for 24 random cases of this sort. It changed none of 31 barriers by over 0.03 eV, and 2 more had a value in only one of the searches. Rearranged structures are only met by chance, and it met one over 0.1 eV below the usual search's lowest in 1 of those cases. In one its lowest site was 1.6 eV (20%) higher.", "In 15 random cases on flat metals, two more layers with a finer k-mesh and more vacuum changed barriers by a mean of 0.01 eV (2% of their mean size) and at most 0.03 eV, and adsorption energies by a mean of 0.04 eV (1% or less of their mean size) and at most 0.14 eV. In 1 case the larger cell gave no barrier. In one more the two cells' lowest sites were unlike structures, 2.8 eV apart.", "In 11 random cases on flat metals, a wider cell changed barriers by a mean of 0.01 eV (3% of their mean size) and at most 0.07 eV, and adsorption energies by a mean of 0.04 eV (1% of their mean size) and at most 0.11 eV. In one more the two cells' lowest sites were unlike structures, 1.1 eV apart."], "meanings": "An adsorption energy is from the clean slab and the free atom, and is negative where the atom binds. A barrier for hopping is the highest saddle on the lowest route that was found from the adatom's lowest site to a copy of it, less that site's energy. A structure counts as rearranged, and not as a site, if an atom of the slab has left its place, or if the adatom lies over 2 Å below where it would touch the slab from above (by covalent radii).", "energies_eV": {"barrier for hopping, in the easiest direction": {"r²SCAN+rVV10": 0.543, "PBEsol": 0.507, "RPBE": 0.458}, "adsorption energy": {"r²SCAN+rVV10": -3.575, "PBEsol": -3.776, "RPBE": -3.093}}, "agreement_between_methods": ["The barrier for hopping spans 0.085 eV among these 3 methods, or 17% of their mean size.", "The adsorption energy spans 0.683 eV among these 3 methods, or 20% of their mean size.", "They agree on the sign of each energy that more than one of them gives."], "rates_per_second": {"about": "At 25, 100, 250 and 400 °C, for crossing one copy of that saddle from the site that its barrier counts from, by transition-state theory with no tunnelling or recrossing. Every method takes r²SCAN+rVV10's prefactors, which treat the adatom alone, on a held slab, as a quantum harmonic oscillator. The prefactors haven't been checked against measurements, and an error of 0.1 eV in a barrier changes a rate 49-fold at 25 °C and 5.6-fold at 400 °C.", "hopping, in the easiest direction": {"prefactor": "1.4e12, 1.4e12, 1.4e12, 1.4e12 (from vibrations of 1.6, 1.6 and 2.7 THz at the site, and 1.6 and 2.9 THz across the saddle)", "r²SCAN+rVV10": "9.4e2, 6.6e4, 8.3e6, 1.2e8", "PBEsol": "3.8e3, 2.0e5, 1.9e7, 2.3e8", "RPBE": "2.6e4, 9.2e5, 5.5e7, 5.3e8", "fastest_over_slowest": "27, 14, 6.6, 4.3"}}, "routes_in_r²SCAN+rVV10": {"barrier for hopping, in the easiest direction": "Routes of this height span the whole plane. On the corrected potential one of them has 1 move, of 2.8 Å, and advances by (2.8, 0.0) Å."}, "sites_and_saddles_in_r²SCAN+rVV10": {"lowest site": {"place": "a fourfold hollow", "nearest_neighbours_A": "4 Al at 2.92", "height_over_the_clean_slab's_outermost_atom_A": 2.08, "most_displaced_atom_of_the_slab": "Al, by 0.05 Å", "adatom's_Hirshfeld_moment_muB": 0.0, "change_in_the_work_function_eV": -0.11, "atoms_around_the_adatom_A": "Pb 0.00 0.00 0.00; Al 1.44 1.45 -2.09; Al 1.45 -1.44 -2.09; Al -1.45 1.45 -2.09; Al -1.44 -1.45 -2.09; Al 0.00 0.00 -4.13"}, "saddle of the hop": {"energy_over_the_lowest_site_eV": 0.543, "place": "a bridge", "nearest_neighbours_A": "2 Al at 2.76", "height_over_the_clean_slab's_outermost_atom_A": 2.2, "most_displaced_atom_of_the_slab": "Al, by 0.15 Å", "adatom's_Hirshfeld_moment_muB": 0.0, "change_in_the_work_function_eV": -0.16, "adatom's_rough_share_of_the_motion_along_the_path": 0.94, "atoms_around_the_adatom_A": "Pb 0.00 0.00 0.00; Al 1.50 0.00 -2.32; Al -1.50 0.00 -2.32; Al 1.40 -2.82 -2.15; Al -1.40 -2.82 -2.15; Al 1.40 2.82 -2.15; Al -1.40 2.82 -2.15"}}, "clean_surface": {"work_function_eV": {"r²SCAN+rVV10": 4.42, "PBEsol": 4.35, "RPBE": 4.24}}, "free_atom": {"moment_muB": {"r²SCAN+rVV10": 2.0, "PBEsol": 2.0, "RPBE": 2.0}, "has_fractional_occupations_in": ["PBEsol"]}, "run_times": ["r²SCAN+rVV10 relaxation of a bulk metal in the DFT code (1 atoms): 7 s on 8 vCPUs (AMD EPYC).", "r²SCAN+rVV10 relaxation of a clean slab (80 atoms): 103 s on 16 vCPUs (AMD EPYC).", "search for sites and paths on the learned potential PET-MAD-S v1.6.0 (81 atoms): 65 s on 8 vCPUs (Intel Xeon).", "r²SCAN+rVV10 single points that steer the search in the DFT code (81 atoms): 17 s on one H100.", "search for sites and paths on the learned potential PET-MAD-S v1.6.0, corrected to the DFT points so far, 2 runs (81 atoms): 136 to 318 s each on 8 vCPUs (AMD EPYC, Intel Xeon).", "r²SCAN+rVV10 points that settle a minimum, and its search for lower states, in the DFT code (81 atoms): 27 s on one H100.", "r²SCAN+rVV10 points that settle a saddle, and its search for lower states, in the DFT code (81 atoms): 25 s on one H100.", "r²SCAN+rVV10 single point of a clean slab, with the search for lower states, in the DFT code (80 atoms): 111 s on 16 vCPUs (AMD EPYC).", "r²SCAN+rVV10 states of a free atom in the DFT code (1 atoms): 122 s on 8 vCPUs (AMD EPYC).", "r²SCAN+rVV10 single points for the adatom's vibrations in the DFT code, 2 runs (81 atoms): 17 to 22 s each on one H100.", "PBEsol relaxation of a bulk metal in the DFT code (1 atoms): 5 s on 8 vCPUs (AMD EPYC).", "PBEsol relaxation of a clean slab, 2 runs (80 atoms): 9 to 56 s each on 16 vCPUs (AMD EPYC).", "PBEsol single point of a clean slab, with the search for lower states, in the DFT code (80 atoms): 77 s on 16 vCPUs (AMD EPYC).", "PBEsol states of a free atom in the DFT code (1 atoms): 67 s on 8 vCPUs (AMD EPYC).", "PBEsol points that settle a minimum, and its search for lower states, in the DFT code (81 atoms): 26 s on one H100.", "PBEsol points that settle a saddle, and its search for lower states, in the DFT code (81 atoms): 24 s on one H100.", "RPBE relaxation of a bulk metal in the DFT code (1 atoms): 6 s on 8 vCPUs (AMD EPYC).", "RPBE relaxation of a clean slab, 2 runs (80 atoms): 12 to 65 s each on 16 vCPUs (AMD EPYC).", "RPBE single point of a clean slab, with the search for lower states, in the DFT code (80 atoms): 87 s on 16 vCPUs (AMD EPYC).", "RPBE states of a free atom in the DFT code (1 atoms): 34 s on 8 vCPUs (AMD EPYC).", "RPBE points that settle a minimum, and its search for lower states, in the DFT code (81 atoms): 20 s on one H100.", "RPBE points that settle a saddle, and its search for lower states, in the DFT code (81 atoms): 25 s on one H100."]}